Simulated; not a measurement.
{"formula": "La2MnC2", "space_group": "C2/m", "property": "magnetic ground state among collinear orders", "method": {"name": "r²SCAN", "program": "dft", "known_error": "On metals of V to Ni other than oxides and halides in our tests, it told rightly whether a magnet has a net moment or is an antiferromagnet in 82 of 96, made strong magnets' net moments 14% too large on average, and gave moments to 13 of 22 that have no magnetic order. Its competing phases and elements may have used any of our builds. Put on one zero, their energies agreed within 0.13 meV per atom in nine of ten, but about one magnetic run in fifty ended in another state."}, "notes": ["The moments are spins alone, and a site's is that within a sphere whose radius is about 0.4 of its atom's shortest bond.", "A label such as C1 counts that element's sites, in the structure's order.", "Plain r²SCAN's moments in the antiferromagnetic metals that we tested were about right where the measured ones are large, but 1 to 2 μB too high where those are about 2 μB or less. Plain r²SCAN also gives moments, small or large, to many metals that have no magnetic order."], "caution": "Some of these results are doubtful; see the notes after them.", "values": {"magnetic_order": "antiferromagnetic", "kind_of_order_is_decided_in_this_method": true, "net_moment_μB_per_formula_unit": 0.0, "site_moments_μB": {"Mn": [1.22, -1.22], "C1": [0.1, -0.1]}, "list_of_orders": [{"order": "the ground state's order (spins opposed in all of the Mn–Mn pairs at 2.50 Å, none at 4.87 Å and none at 5.10 Å)", "energy_meV_per_magnetic_atom": -69}, {"order": "spins opposed in all of the Mn–Mn pairs at 2.50 Å, none at 4.87 Å and all at 5.10 Å", "energy_meV_per_magnetic_atom": -69}, {"order": "spins opposed in all of the Mn–Mn pairs at 2.50 Å, all at 4.87 Å and all at 5.10 Å", "energy_meV_per_magnetic_atom": -56}, {"order": "spins opposed in none of the Mn–Mn pairs at 2.50 Å, none at 4.87 Å and all at 5.10 Å (1.5 μB on Mn)", "energy_meV_per_magnetic_atom": -16.8}, {"order": "parallel spins", "energy_meV_per_magnetic_atom": 0}]}, "structure": {"cell": {"a": 11.474, "b": 5.485, "c": 6.822, "beta": 121.91}, "sites": [["La", "4i", 0.0394, 0, 0.2919], ["La", "4i", 0.3141, 0, 0.8642], ["Mn", "4i", 0.3721, 0, 0.3707], ["C", "4i", 0.1935, 0, 0.1341], ["C", "4i", 0.4942, 0, 0.7058]], "relaxed_in": "r²SCAN", "starting_structure": "a calculated one from the Alexandria database"}, "ground_state": {"method": "r²SCAN", "program": "dft", "energy_above_hull_meV_per_atom": 95}, "notes_on_the_results": {"notes": ["By their coarse meshes of k-points, the list's energies can be several meV off.", "Spins are opposed in all of the Mn–Mn pairs at 2.50 Å. The spins form alternating (101) layers, 2.1 Å apart.", "This is the lowest state found from 25 collinear starts. The list's distances and energies, per Mn, are from rougher runs with fewer k-points, on one structure close to the final one. With the two compared states relaxed and with the full k-points, this state lies 40 meV per Mn below parallel spins. The list leaves out further states, from −12.7 up."]}}